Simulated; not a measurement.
{"formula": "Y2Mg3Ga2", "space_group": "C2/m", "property": "relaxed structure and formation energy", "method": {"name": "r²SCAN", "program": "dft", "known_error": "On alloys and other crystals with few anions or none in our tests, it missed measured formation enthalpies by 0.05 eV per atom and volumes by 1.5% on average. Its competing phases and elements may have used any of our builds. Put on one zero, their energies agreed within 0.13 meV per atom in nine of ten, but about one magnetic run in fifty ended in another state."}, "notes": ["A learned potential took the relaxation's first steps, and DFT finished it. No distortion of lower symmetry was looked for, except any that an order of spins or orbitals brings, so the crystal may be unstable against one.", "The hull is built from a list of measured and predicted phases of these elements, in the same method. Most of those were relaxed by a learned potential and then loosely by DFT, which in a few left the potential's cell as it was.", "In our tests the cohesive energies of 22 transition metals missed by 0.4 eV per atom on average, and a compound carries its elements' errors in proportion.", "The states at the Fermi level are averaged over about 0.1 eV.", "A label such as Mg1 counts that element's sites, in the structure's order.", "The formation energy is relative to hcp Y (ferromagnetic in r²SCAN, unlike the real metal; the moments lower that metal by about 40 meV per Y atom), hcp Mg and α-Ga.", "Our list of phases has no other structure of this formula, so none was compared."], "structure": {"cell": {"a": 10.743, "b": 4.322, "c": 7.099, "beta": 97.31}, "sites": [["Y", "4i", 0.3733, 0, 0.644], ["Mg", "2a", 0, 0, 0], ["Mg", "4i", 0.3192, 0, 0.1417], ["Ga", "4i", 0.0875, 0, 0.6388]], "relaxed_in": "r²SCAN", "before_relaxation": {"source": "a calculated one from the Alexandria database", "space_group": "C2/m", "cell": {"a": 10.769, "b": 4.332, "c": 7.117, "beta": 96.7}, "sites": [["Y", "4i", 0.3734, 0, 0.6465], ["Mg", "2a", 0, 0, 0], ["Mg", "4i", 0.3185, 0, 0.1415], ["Ga", "4i", 0.088, 0, 0.6369]]}}, "values": {"formation_energy_eV_per_atom": -0.409, "energy_above_hull_meV_per_atom": 88, "cohesive_energy_eV_per_atom": 3.13, "band_gap_eV": 0.0, "states_at_fermi_level_per_eV_per_atom": 0.64, "unenhanced_sommerfeld_coefficient_mJ_per_K2_per_mol_of_atoms": 1.51, "density_g_per_cm3": 3.96, "volume_Å3_per_atom": 23.35, "magnetic_order": "none", "dimensions_of_bonding": 3, "is_polar": false, "nearest_neighbours_Å": {"Ga–Ga": 2.54, "Mg–Ga": 2.78, "Y–Ga": 3.02}, "neighbours": {"Y": "5 Ga (2 at 3.02, 1 at 3.07 and 2 at 3.16 Å), 7 Mg at 3.46 to 3.65 Å and 1 Y at 3.61 Å", "Mg1": "2 Ga at 2.84 Å (180° apart), 6 Mg (4 at 3.15 and 2 at 3.45 Å) and 4 Y at 3.47 Å [cuboctahedron]", "Mg2": "2 Ga at 2.78 Å (102° apart), 5 Mg (2 at 3.15, 2 at 3.19 and 1 at 3.45 Å) and 5 Y at 3.46 to 3.65 Å", "Ga": "1 Ga at 2.54 Å, 3 Mg (2 at 2.78 and 1 at 2.84 Å) and 5 Y (2 at 3.02, 1 at 3.07 and 2 at 3.16 Å)"}, "lowest_mixture_of_other_formulas": [{"formula": "YMgGa", "space_group": "P-62m", "share_of_atoms": 0.857, "formation_energy_eV_per_atom": -0.58, "structure_is_from": "the Materials Project"}, {"formula": "Mg", "share_of_atoms": 0.143}], "energy_above_that_mixture_meV_per_atom": 88}, "notes_on_the_results": {"notes": ["No lower state came from starting with parallel or opposed spins."]}, "run_times": {"relaxation_and_ground_state": ["The learned potential PET-MAD, first guess at the structure, which DFT may not use (7 atoms): 10 s on 4 vCPUs (AMD EPYC).", "r²SCAN single point, 7 runs (7 atoms): from 9 s (240 k-points, light settings) to 27 s (200 k-points, spin-polarised, light settings) on 4 vCPUs (Intel Xeon), summing to 2.0 min.", "r²SCAN single point, 5 runs: from 9 s (7 atoms, 576 k-points) to 14 s (14 atoms, 120 k-points, spin-polarised, light settings) on 16 vCPUs, summing to 55 s.", "r²SCAN relaxation (7 atoms, 240 k-points, 6 steps): 12 s on 16 vCPUs (AMD EPYC).", "r²SCAN single point with band energies (7 atoms, 288 k-points, bands at 396 k-points): 9 s on 16 vCPUs (AMD EPYC).", "Together these used 29 vCPU-minutes."]}}